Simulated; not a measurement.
{"formula": "Sr6PuO8", "space_group": "Fm-3m", "property": "relaxed structure and formation energy", "method": {"name": "r²SCAN+U (U = 1 eV on Pu)", "program": "dft", "known_error": "On 18 oxides and halides of Np and Pu in our tests, each left out of the fit of its elements' energies, it missed measured formation enthalpies by 0.04 eV per atom on average, but, partly against estimated enthalpies, it put some halides 0.05 to 0.27 too low."}, "notes": ["A learned potential took the relaxation's first steps, and DFT finished it. No distortion of lower symmetry was looked for, except any that an order of spins or orbitals brings, so the crystal may be unstable against one.", "The values with spin–orbit coupling rest on a further run, with no atom moved and the spins started along c. All the others leave it out.", "The hull is built from a list of measured and predicted phases of these elements, in the same method. Most of those were relaxed by a learned potential and then loosely by DFT, which in a few left the potential's cell as it was.", "The energies of the metals with a U, and of O₂, F₂ and Cl₂, each have a shift that is fitted to measured formation enthalpies.", "The density takes Pu's mass number as 244.", "A label such as O1 counts that element's sites, in the structure's order.", "The formation energy is relative to fcc Sr (ferromagnetic in r²SCAN, unlike the real metal; the moments lower that metal by about 8 meV per Sr atom), Pu's fitted energy and O₂'s fitted energy.", "Our list of phases has no other structure of this formula, so none was compared.", "The moments on plutonium are the spins alone, without the orbital moment, which opposes the spin and is usually as large or larger. The real moments on plutonium, and their order, may be quite different, or they may vanish.", "Plutonium has no stable isotope, so this crystal is radioactive.", "The formation energy isn't corrected for spin–orbit coupling.", "In our tests on NpO₂ and PuO₂, the gap in r²SCAN+U was 0.9 to 1.4 eV too narrow (against the measured gaps in McCleskey et al., J. Appl. Phys. 113, 013515, 2013).", "With spin–orbit coupling a gap in r²SCAN+U is usually too narrow, so it needn't be nearer the real one than the gap without.", "r²SCAN+U can choose the wrong magnetic order, or give one to a crystal that really has none."], "caution": "Some of these results are doubtful; see the notes after them.", "structure": {"cell": {"a": 10.266}, "sites": [["Sr", "24d", 0, 0.25, 0.25], ["Pu", "4a", 0, 0, 0], ["O", "8c", 0.25, 0.25, 0.25], ["O", "24e", 0.2189, 0, 0]], "relaxed_in": "r²SCAN+U (U = 1 eV on Pu)", "before_relaxation": {"source": "a calculated one from the Alexandria database", "space_group": "Fm-3m", "cell": {"a": 10.329}, "sites": [["Sr", "24d", 0, 0.25, 0.25], ["Pu", "4a", 0, 0, 0], ["O", "8c", 0.25, 0.25, 0.25], ["O", "24e", 0.2176, 0, 0]]}}, "values": {"formation_energy_eV_per_atom": -3.141, "energy_above_hull_meV_per_atom": 37, "band_gap_eV": 1.81, "gap_is_direct": false, "least_direct_gap_eV": 2.01, "density_g_per_cm3": 5.51, "volume_Å3_per_atom": 18.03, "magnetic_order": "ferromagnetic", "kind_of_order_is_decided_in_this_method": false, "net_moment_μB_per_formula_unit": 4.0, "band_gap_with_spin_orbit_eV": 1.61, "dimensions_of_bonding": 3, "is_polar": false, "nearest_neighbours_Å": {"Pu–O": 2.25, "Sr–O": 2.57}, "neighbours": {"Sr": "6 O (2 at 2.57 and 4 at 2.59 Å) [SrO₆ octahedron, angles 76 to 104°]", "Pu": "6 O at 2.25 Å [PuO₆ octahedron]", "O1": "6 Sr at 2.57 Å", "O2": "1 Pu at 2.25 Å and 4 Sr at 2.59 Å"}, "shortest_distances_of_other_pairs_Å": {"Sr–Sr": 3.63, "Sr–Pu": 3.63}, "lowest_mixture_of_other_formulas": [{"formula": "SrO", "space_group": "Fm-3m", "share_of_atoms": 0.533, "formation_energy_eV_per_atom": -3.05, "structure_is_from": "the Materials Project"}, {"formula": "Sr2PuO4", "space_group": "Pbam", "share_of_atoms": 0.467, "formation_energy_eV_per_atom": -3.325, "structure_is_by_analogy": true}], "energy_above_that_mixture_meV_per_atom": 37}, "notes_on_the_results": {"notes": ["Through its 6 O, Sr shares edges with 8 Sr and 2 Pu, and corners with 6 Sr (Sr–O–Sr 166 to 180°). Through its 6 O, Pu shares edges with 12 Sr.", "The magnetic order is undecided, since the lowest states are too close to rank with confidence. The spins lie 7.3 Å or more apart and hardly couple, so they would be paramagnetic at all but the lowest temperatures.", "The gap depends on the order: in r²SCAN+U and on the same k-points, another state, with opposed spins and no net moment, has a gap that is 0.07 eV wider.", "Occupations of the f shells' natural orbitals, out of 1 for each spin, with U = 1 eV on Pu: Pu, majority 0.99 × 4, 0.17 × 2, 0.15 and minority 0.12 × 2, 0.11, 0.04 × 3, 0.00. These 5f orbitals are found without spin–orbit coupling, which would mix them, so the real states are combinations of them.", "The electrons with a U may settle in several states, and this is the lowest that a search found in this cell. The orbitals with a U have less symmetry than the starting structure, and the atoms were free to follow.", "The band gap is indirect, from Γ to L. Both edges of the gap belong to the majority spin. The least direct gap within one spin lies at X."]}, "run_times": {"relaxation_and_ground_state": ["The learned potential PET-OMat, first guess at the structure, which DFT may not use (15 atoms): 7 s on 4 vCPUs (Intel Xeon).", "r²SCAN+U single point, 6 runs (15 atoms, spin-polarised): from 23 s (32 k-points, light settings) to 67 s (4×4×4 k-mesh) on 4 vCPUs (Intel Xeon), summing to 4.3 min.", "r²SCAN+U single point, 2 runs (30 atoms, 16 k-points, spin-polarised, light settings): 16 to 28 s each on 16 vCPUs (Intel Xeon).", "r²SCAN+U search for the lowest filling of the orbitals, 2 runs (15 atoms, 2×2×2 k-mesh, spin-polarised, light settings): 44 to 82 s each on 4 vCPUs (Intel Xeon).", "r²SCAN+U relaxation, 5 runs (spin-polarised): from 27 s (15 atoms, 50 k-points, 4 steps) to 1.7 min (30 atoms, 108 k-points, 2 steps) on 16 vCPUs (Intel Xeon), summing to 5.1 min.", "r²SCAN+U single point with band energies, 2 runs (15 atoms, 6×6×6 k-mesh, spin-polarised): 26 s (bands at 16 k-points) and 44 s (bands at 32 k-points) on 16 vCPUs (Intel Xeon).", "r²SCAN+U single point with band energies (15 atoms, 3×3×3 k-mesh, bands at 12 k-points, spin-polarised): 56 s on 4 vCPUs (Intel Xeon).", "r²SCAN+U+SOC single point with band energies, 2 runs (15 atoms, 3×3×3 k-mesh): 2.0 min (bands at 12 k-points) and 6.3 min (with a search for the band edges over many further k-points) on 16 vCPUs (Intel Xeon).", "Together these used 4.6 vCPU-hours."]}}